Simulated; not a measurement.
{"formula": "CaPt2Si3", "space_group": "C2/m", "property": "orbital make-up of the electronic states", "method": {"name": "r²SCAN, with Löwdin's projections of the states", "program": "our DFT code", "known_error": "In our tests on 61 crystals, our DFT code and VASP agreed within 0.05 eV on a centre and 1 point on a share nine times in ten, but another choice of orbitals often changes a share by 10 to 60% of itself, and typically moves a centre by 0.1 eV, or by 0.3 for an early metal's d and 0.7 for a metal's p."}, "notes": ["Our DFT code projects the states on free atoms' orbitals, made orthogonal by Löwdin's method, and our own script averages over energy, so counts and shares are approximate.", "A shell's centre is the mean energy of the middle 80% of its filled states, over all its element's atoms, and its marks are the means around their 10% and 90% points. Its count includes its share of the bonds, so a formally empty shell has one too.", "Energies are from the Fermi level, and states are counted down to −12 eV, or −17 for Si 3p. A shell may have gaps between its marks, so its centre is a mean and needn't be a level. Weight in a distant band can pull a mark far out, and the centre too.", "Densities of states are of both spins, and are converged to about 5%, except beside narrow peaks and in dips. Those at the Fermi level are averaged over about 0.1 eV, so beside a steep edge they take in its tail.", "The rest of the states lies in shells that aren't named, such as most elements' outer s, or in no orbital, as between the atoms. Most metals' empty p shells aren't projected on, so their neighbours' counts and shares take in part of that weight.", "The empty d shell of Ca is projected on for the shares, and not for the counts.", "The d shell of Ca is wide enough to take in part of the neighbours' states, so its weight at the Fermi level can be too high.", "These states are calculated without spin–orbit coupling, which would split Pt 5d."], "structure": {"cell": {"a": 16.031, "b": 4.043, "c": 9.677, "beta": 105.35}, "sites": [["Ca", "2a", 0, 0, 0], ["Ca", "4i", 0.1547, 0, 0.7071], ["Pt", "4i", 0.2008, 0, 0.1087], ["Pt", "4i", 0.3515, 0, 0.5582], ["Pt", "4i", 0.4893, 0, 0.236], ["Si", "2d", 0, 0.5, 0.5], ["Si", "4i", 0.0424, 0, 0.3768], ["Si", "4i", 0.2206, 0, 0.37], ["Si", "4i", 0.349, 0, 0.0616], ["Si", "4i", 0.3671, 0, 0.8186]], "relaxed_in": "r²SCAN", "starting_structure": "a calculated one from the Alexandria database"}, "values": {"filled_shells": {"Pt 5d": {"electrons_per_atom": 9.0, "centre_eV": -4.71, "lower_mark_eV": -7.2, "upper_mark_eV": -2.4}, "Si 3p": {"electrons_per_atom": 3.0, "centre_eV": -4.53, "lower_mark_eV": -9.1, "upper_mark_eV": -1.0}}, "states_at_the_fermi_level_per_eV_per_atom": 0.21, "mean_states_per_eV_per_atom_in_ranges_from_the_fermi_level": {"−1.5 to 0 eV": 0.35, "−0.3 to 0 eV": 0.27, "0 to 0.3 eV": 0.18, "0 to 1.5 eV": 0.29}, "shares_at_the_fermi_level_percent": {"Si 3p": 42, "Pt 5d": 22, "Ca 3d": 14, "the rest": 22}, "states_at_the_fermi_level_per_eV_per_atom_of_its_element": {"Ca 3d": 0.18, "Pt 5d": 0.14, "Si 3p": 0.18}}, "ground_state": {"method": "r²SCAN", "program": "our DFT code", "energy_above_hull_meV_per_atom": 100, "magnetic_order": "none"}, "notes_on_the_results": {"notes": ["Within 1.5 eV of the Fermi level the density of states, per eV and atom and averaged over about 0.1 eV, is highest (0.46) at the lower end of that range. Within 1.5 eV of the Fermi level it is lowest (0.18) at +0.20 eV."]}, "run_times": {"this_property": ["Our DFT code, r²SCAN single point with density of states, 2 runs (18 atoms, 324 k-points, 2,023-point k-mesh for the density of states): 2.4 to 4.3 min each on 16 vCPUs (Intel Xeon).", "Of these, the runs added for the analysis of the shells (methods run: r²SCAN) used 38 vCPU-minutes.", "Of these, the runs added for the analysis of the Fermi level (methods run: r²SCAN) used 69 vCPU-minutes.", "A calculation may also rest on runs that weren't added for it."]}}